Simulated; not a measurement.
{"series": "H replaced by Cl (1/6 for each (1×1) cell), on H-ended (110) faces of the class: group IV", "what_changes": "the material, and with it the slab's cell and thickness", "about": "These values are gathered from the members' own records, and the series may have further members that aren't given here. A pair of members is compared in the methods that have both. The methods disagree on it if two put it in opposite orders, each by more than any stated margin, and it's otherwise too close to tell if one is within that margin. Signs are counted likewise. A percentage is null where the mean size is within the margin. Agreement between methods doesn't show that they're right.", "quantities": [{"quantity": "the mean energy of H(surface) + HCl(g) → Cl(surface) + H₂(g), in eV", "methods_and_checks": ["r²SCAN+rVV10, on the lowest structures that a search on learned potentials and DFT's relaxations found. A mean or a change counts from the starting surface. RPBE, rev-vdW-DF2 and HSE06 are single points on the r²SCAN+rVV10 structures and lattice, and of those only rev-vdW-DF2 has dispersion. The cell keeps the untreated lattice, so a modified layer can be strained. Energies have no zero-point, thermal or spin–orbit terms, and none is a barrier. Against measurements, r²SCAN+rVV10 overbound atoms on metals by a mean 12% of their bonds (28% for halogens), where RPBE erred by 5%, and its shifts of levels were off by 38%. Both missed our marks. No binding energy was checked on a semiconductor."], "members": [{"member": "Ge(110), with one H on each top Ge atom, at 0.7 per nm²", "note": "The added atoms lie on the surface, and break none of its back bonds.", "r²SCAN+rVV10": -0.74, "RPBE": -0.52, "rev-vdW-DF2": -0.77, "HSE06": -0.52}, {"member": "Si(110), with one H on each top Si atom, at 0.8 per nm²", "note": "The added atoms lie on the surface, and break none of its back bonds.", "r²SCAN+rVV10": -0.84, "RPBE": -0.56, "rev-vdW-DF2": -0.84, "HSE06": -0.61}], "agreement": {"margin": 0.03, "all methods": {"on_each_member's_sign": {"agree": 2, "disagree": 0}, "on_each_pair's_order": {"agree": 1, "disagree": 0}}, "RPBE against r²SCAN+rVV10": {"on_each_member's_sign": {"agree": 2, "disagree": 0}, "on_each_pair's_order": {"agree": 1, "disagree": 0}, "mean_difference": 0.25, "mean_absolute_difference_as_percent_of_the_mean_size": 31.6, "mean_absolute_difference_in_changes_between_members_as_percent_of_their_mean_size": 60.0}, "rev-vdW-DF2 against r²SCAN+rVV10": {"on_each_member's_sign": {"agree": 2, "disagree": 0}, "on_each_pair's_order": {"agree": 1, "disagree": 0}, "mean_difference": -0.015, "mean_absolute_difference_as_percent_of_the_mean_size": 1.9, "mean_absolute_difference_in_changes_between_members_as_percent_of_their_mean_size": 30.0}, "HSE06 against r²SCAN+rVV10": {"on_each_member's_sign": {"agree": 2, "disagree": 0}, "on_each_pair's_order": {"agree": 1, "disagree": 0}, "mean_difference": 0.225, "mean_absolute_difference_as_percent_of_the_mean_size": 28.5, "mean_absolute_difference_in_changes_between_members_as_percent_of_their_mean_size": 10.0}}}, {"quantity": "the rise of the vacuum level over the slab's inside, in eV", "methods_and_checks": ["r²SCAN+rVV10, on the lowest structures that a search on learned potentials and DFT's relaxations found. A mean or a change counts from the starting surface. RPBE, rev-vdW-DF2 and HSE06 are single points on the r²SCAN+rVV10 structures and lattice, and of those only rev-vdW-DF2 has dispersion. The cell keeps the untreated lattice, so a modified layer can be strained. Energies have no zero-point, thermal or spin–orbit terms, and none is a barrier. Against measurements, r²SCAN+rVV10 overbound atoms on metals by a mean 12% of their bonds (28% for halogens), where RPBE erred by 5%, and its shifts of levels were off by 38%. Both missed our marks. No binding energy was checked on a semiconductor."], "members": [{"member": "Ge(110), with one H on each top Ge atom, at 0.7 per nm²", "r²SCAN+rVV10": 0.24, "RPBE": 0.23, "rev-vdW-DF2": 0.24, "HSE06": 0.25}, {"member": "Si(110), with one H on each top Si atom, at 0.8 per nm²", "r²SCAN+rVV10": 0.17, "RPBE": 0.16, "rev-vdW-DF2": 0.17, "HSE06": 0.18}], "agreement": {"margin": 0.03, "all methods": {"on_each_member's_sign": {"agree": 2, "disagree": 0}, "on_each_pair's_order": {"agree": 1, "disagree": 0}}, "RPBE against r²SCAN+rVV10": {"on_each_member's_sign": {"agree": 2, "disagree": 0}, "on_each_pair's_order": {"agree": 1, "disagree": 0}, "mean_difference": -0.01, "mean_absolute_difference_as_percent_of_the_mean_size": 4.9, "mean_absolute_difference_in_changes_between_members_as_percent_of_their_mean_size": 0.0}, "rev-vdW-DF2 against r²SCAN+rVV10": {"on_each_member's_sign": {"agree": 2, "disagree": 0}, "on_each_pair's_order": {"agree": 1, "disagree": 0}, "mean_difference": 0.0, "mean_absolute_difference_as_percent_of_the_mean_size": 0.0, "mean_absolute_difference_in_changes_between_members_as_percent_of_their_mean_size": 0.0}, "HSE06 against r²SCAN+rVV10": {"on_each_member's_sign": {"agree": 2, "disagree": 0}, "on_each_pair's_order": {"agree": 1, "disagree": 0}, "mean_difference": 0.01, "mean_absolute_difference_as_percent_of_the_mean_size": 4.9, "mean_absolute_difference_in_changes_between_members_as_percent_of_their_mean_size": 0.0}}}]}